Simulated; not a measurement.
{"formula": "Au3Sn2Sb2", "space_group": "C2/m", "property": "Mössbauer parameters", "of": {"nucleus": "119Sn"}, "method": {"name": "r²SCAN+rVV10", "program": "dft", "known_error": "In our tests its isomer shifts missed 27 measured ones by 0.12 mm/s on average, and its splittings were typically a quarter off, and too large for tin(II)."}, "notes": ["The parameters are for atoms at rest. Velocities are for the γ ray of 23.87 keV. The splitting has the sign of eQVzz, for the excited level's tabulated quadrupole moment Q of −132 mb (Stone, IAEA, INDC(NDS)-0833, 2021).", "The isomer shift is against CaSnO₃ or SnO₂, from the density at the nucleus by a straight line that is fitted to the measured shifts of 27 sites. How well it ranks similar crystals hasn't been tested.", "Spin–orbit coupling is left out, which can move the gradients at and beside Au, Sn and Sb. In our tests it moved some heavy elements' by next to nothing, and Bi's in Bi₂Se₃ by over half."], "values": {"sites": {"Sn": {"isomer_shift_mm_per_s": 2.53, "quadrupole_splitting_mm_per_s": 0.43, "Vzz_1e21_V_per_m2": -5.17, "asymmetry": 0.22, "Vzz_axis": "along b"}}}, "structure": {"cell": {"a": 13.652, "b": 4.3, "c": 5.859, "beta": 94.41}, "sites": [["Au", "2a", 0, 0, 0], ["Au", "4i", 0.1841, 0, 0.7371], ["Sn", "4i", 0.1906, 0, 0.2523], ["Sb", "4i", 0.4504, 0, 0.2782]], "relaxed_in": "r²SCAN+rVV10", "starting_structure": "a calculated one from the Alexandria database"}, "ground_state": {"method": "r²SCAN+rVV10", "program": "dft", "energy_above_hull_meV_per_atom": 59, "magnetic_order": "none"}, "notes_on_the_results": {"notes": ["At Sn, a coarser mesh of k-points changes the quadrupole splitting by 0.04 mm/s.", "By Löwdin's projections, Sn's valence shell holds 1.76 s and 2.53 p electrons, of which the p orbital along the axis of Vzz holds 0.85 electrons, and the two across it 0.84 each on average. These counts move charge from anions to cations, so they compare only between sites with like neighbours, and to about 0.03 electron. In our tests an imbalance of under 0.2 electron followed the gradient poorly. In a few test crystals an s electron was worth about +3.6 mm/s of shift, and a p electron −0.4.", "The remaining notes are on the crystal's structure and ground state.", "Another structure of this formula, one from Alexandria in space group C2/m too but with its atoms arranged differently, lies 29 meV per atom below the crystal."]}, "run_times": {"this_property": ["r²SCAN+rVV10 single point with electric field gradients, 2 runs (7 atoms): 20 s (1,152 k-points) and 64 s (2,520 k-points) on 16 vCPUs.", "r²SCAN+rVV10 single point (7 atoms, 540 k-points): 10 s on 16 vCPUs (AMD EPYC).", "Together these used 25 vCPU-minutes."]}}